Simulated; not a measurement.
{"guest": "Sb", "face": "CsCl-type RuSi(110)", "about": "Sb in place of Si, from the face inwards. That bears on whether it gathers at the face of a growing film of RuSi, or is buried in it. The face was cut from the crystal with a = 2.93 Å, with Ru and Si outermost.", "method": "Plane-wave PAW DFT in VASP 6.6.1, with its usual datasets at 450 eV. rev-vdW-DF2 made the structures, from the proposals of the learned potential PET-MAD. RPBE, BEEF-vdW and r²SCAN+rVV10 are single points on those, with all lengths scaled to each one's own lattice. The face is an ideal one, in a small cell with no other defect, and energies are electronic unless they say otherwise. The slab is Ru36Si36, 10.4 Å thick with its lowest 24 atoms held, in a cell of 0.73 nm² by 23.9 Å. Its k-mesh is 3×3 for structures and 4×4 shifted for energies, which are extrapolated from a Gaussian smearing of 0.2 eV, and have a dipole correction. The slab's runs have no spin, and each state was tested for a magnet from one start in rev-vdW-DF2. Against rev-vdW-DF2's, lengths are +0.6% in RPBE, +0.3% in BEEF-vdW, -0.6% in r²SCAN+rVV10. The guest is counted from SbH3 less 3/2 H2, in the gas, and the atom that it replaces from solid Si, which needn't be in equilibrium with this compound.", "search": "One Si atom was replaced in each of 3 of its planes. At each site, PET-MAD relaxed 32 starts up to 1.5 Å off the site, and DFT the lowest one or two that stayed within 2.4 Å of it and left the other atoms on theirs. Any structure in which whole planes of the film had slid was set aside, even if lower, since these values are for the unfaulted film. The guest may be lower between the atoms, on top of the face, or where a neighbour has filled the site, none of which is sought here, and nor is any barrier.", "known_errors": ["Our check against measurements, mostly quoted ones, had only lone atoms in pure metals, with no halogen and only two on a lattice site. It added the interstitials' zero-point energies. For the deepest H's energy against the enthalpy of solution in the bulk, in 14 cases (H), rev-vdW-DF2 was off by a mean 0.11 eV (24% of their mean size), and by 21% in the changes between them, which met our mark. The first figure is 42% in RPBE, 52% in BEEF-vdW and 23% in r²SCAN+rVV10. For the face's state against the deepest, beside the enthalpy of segregation, in 15 cases (C, S, Si and H), rev-vdW-DF2 was off by a mean 0.29 eV (23% of their mean size), and by 56% in the changes between them, which missed our mark. The first figure is 25% in RPBE, 25% in BEEF-vdW and 30% in r²SCAN+rVV10. Those on a lattice site were off by 0.70 eV (50%) and 0.75 eV (79%), against measurements that we had marked beforehand as weak.", "In random samples, the differences between a case's states and tops moved by a mean 0.01 eV (1% of their mean size) and at most 0.10 eV, in 174 cases, with two more k-points each way in rev-vdW-DF2. Lone atoms' formation energies then moved by a mean 0.01 eV (1% of their mean size) and at most 0.14 eV, in 171 cases. The Bader charges' grid wasn't tested.", "Our DFT code, a second code with its own datasets, differed on the energies between states and tops by a mean 0.02 eV (1% of their mean size) and at most 0.14 eV, in 122 cases, and in r²SCAN+rVV10 by a mean 0.02 eV (1% of their mean size) and at most 0.15 eV, in 122 cases. It didn't repeat the formation energies.", "On lattice sites, a larger slab moved those differences in rev-vdW-DF2 by a mean 0.11 eV (13% of their mean size) and at most 0.53 eV, in 18 cases, and the formation energies by a mean 0.09 eV (5% of their mean size) and at most 0.59 eV, in 20 cases.", "Between the atoms, a larger slab moved those differences in rev-vdW-DF2 by a mean 0.08 eV (4% of their mean size) and at most 0.37 eV, in 9 cases, and the formation energies by a mean 0.05 eV (4% of their mean size) and at most 0.20 eV, in 9 cases.", "With three times the starts, on the same potential, 1 of 119 states and 1 of 15 tops were new or over 0.05 eV lower."], "sites": [{"site_under_the_outermost_atoms_Å": 0.0, "the_guest_lies": "beside or over the vacancy, rather than in it", "formation_energy_eV": {"rev-vdW-DF2": -1.78, "RPBE": -1.28, "BEEF-vdW": -1.67, "r²SCAN+rVV10": -1.75, "range": "0.50 eV, 31% of their mean size", "signs": "agree"}, "energy_over_that_at_4.2_Å_eV": {"rev-vdW-DF2": -2.8, "RPBE": -2.81, "BEEF-vdW": -2.83, "r²SCAN+rVV10": -3.13, "range": "0.33 eV, 11% of their mean size", "signs": "agree"}, "in_rev-vdW-DF2": {"move_off_the_site_Å": 0.86, "height_over_the_clean_face's_outermost_atoms_Å": 0.86, "nearest_neighbours_Å": {"Ru": [2.75, 2.75, 2.78, 2.78], "Si": [3.05, 3.05]}, "bader_charge_e": 0.26, "largest_move_of_a_film_atom_Å": 0.08, "it_and_its_neighbours_Å": "Sb 0.00 0.00 0.86; Ru -2.46 0.67 -0.18; Ru 2.46 -0.67 -0.18; Ru 1.52 2.08 -0.17; Ru -1.52 -2.08 -0.17; Si -0.96 2.74 -0.08; Si 0.96 -2.74 -0.08"}}, {"site_under_the_outermost_atoms_Å": 2.1, "the_guest_lies": "in the site", "formation_energy_eV": {"rev-vdW-DF2": 0.94, "RPBE": 1.47, "BEEF-vdW": 1.09, "r²SCAN+rVV10": 1.28, "range": "0.53 eV, 44% of their mean size", "signs": "agree"}, "energy_over_that_at_4.2_Å_eV": {"rev-vdW-DF2": -0.08, "RPBE": -0.06, "BEEF-vdW": -0.07, "r²SCAN+rVV10": -0.1, "range": "0.04 eV, of values near zero", "signs": "agree"}, "in_rev-vdW-DF2": {"move_off_the_site_Å": 0.05, "height_over_the_clean_face's_outermost_atoms_Å": -2.06, "nearest_neighbours_Å": {"Ru": [2.54, 2.54, 2.61, 2.61, 2.61, 2.61, 2.67, 2.67], "Si": [2.98, 2.98, 3.03, 3.03, 3.07, 3.07]}, "bader_charge_e": 0.71, "largest_move_of_a_film_atom_Å": 0.18, "it_and_its_neighbours_Å": "Sb 0.00 0.00 -2.06; Ru 0.51 -1.44 -0.03; Ru -0.51 1.44 -0.03; Ru 1.50 2.13 -2.18; Ru -1.50 -2.13 -2.18; Ru -2.51 0.71 -2.18; Ru 2.51 -0.71 -2.18; Ru 0.50 -1.41 -4.27; Ru -0.50 1.41 -4.27; Si -0.99 2.81 -2.04; Si 0.99 -2.81 -2.04; Si -1.99 -0.70 -4.23; Si 1.99 0.70 -4.23; Si 1.98 0.70 0.18; Si -1.98 -0.70 0.18"}}, {"site_under_the_outermost_atoms_Å": 4.2, "the_guest_lies": "in the site", "formation_energy_eV": {"rev-vdW-DF2": 1.02, "RPBE": 1.53, "BEEF-vdW": 1.16, "r²SCAN+rVV10": 1.38, "range": "0.51 eV, 40% of their mean size", "signs": "agree"}, "in_rev-vdW-DF2": {"move_off_the_site_Å": 0.04, "height_over_the_clean_face's_outermost_atoms_Å": -4.17, "nearest_neighbours_Å": {"Ru": [2.58, 2.58, 2.6, 2.6, 2.61, 2.61, 2.64, 2.64], "Si": [2.99, 2.99, 3.01, 3.01, 3.04, 3.04]}, "bader_charge_e": 0.69, "largest_move_of_a_film_atom_Å": 0.14, "it_and_its_neighbours_Å": "Sb 0.00 0.00 -4.17; Ru -0.50 1.42 -2.08; Ru 0.50 -1.43 -2.08; Ru -1.50 -2.13 -4.21; Ru 1.50 2.13 -4.21; Ru -2.51 0.71 -4.21; Ru 2.51 -0.71 -4.20; Ru 0.50 -1.41 -6.34; Ru -0.50 1.41 -6.34; Si -1.00 2.82 -4.16; Si 1.00 -2.82 -4.16; Si -1.99 -0.70 -6.32; Si 1.99 0.70 -6.32; Si -1.98 -0.70 -1.98; Si 1.99 0.70 -1.98"}}], "run_times": ["rev-vdW-DF2 single points on a crystal at several volumes in VASP, 2 runs (2 atoms): 370 to 395 s each on 16 vCPUs (AMD EPYC).", "RPBE single points on a crystal at several volumes in VASP, 2 runs (2 atoms): 23 to 31 s each on 16 vCPUs (AMD EPYC).", "BEEF-vdW single points on a crystal at several volumes in VASP, 2 runs (2 atoms): 395 to 431 s each on 16 vCPUs (AMD EPYC).", "r²SCAN+rVV10 single points on a crystal at several volumes in VASP, 2 runs (2 atoms): 89 to 367 s each on 16 vCPUs (AMD EPYC).", "a search with the learned potential PET-MAD, 4 runs (72 atoms): 43 to 60 s each on 16 vCPUs (AMD EPYC, Intel Xeon).", "rev-vdW-DF2 relaxation of a slab in VASP, with the learned potential PET-MAD choosing the steps, 5 runs (72 atoms): 981 to 1,203 s each on 16 vCPUs (AMD EPYC, Intel Xeon).", "rev-vdW-DF2 single point on a slab in VASP, with Bader's charges by critic2, 4 runs (72 atoms): 657 to 853 s each on 16 vCPUs (AMD EPYC, Intel Xeon).", "RPBE, BEEF-vdW and r²SCAN+rVV10 single points on a slab in VASP, 4 runs (72 atoms): 2,901 to 3,246 s each on 16 vCPUs (AMD EPYC, Intel Xeon).", "rev-vdW-DF2 test for spin in VASP, 4 runs (72 atoms): 2,088 to 4,299 s each on 16 vCPUs (AMD EPYC).", "rev-vdW-DF2 relaxation of a molecule, and its single points in four functionals, in VASP, 2 runs (2 to 4 atoms): 132 to 213 s each on 16 vCPUs (AMD EPYC)."]}